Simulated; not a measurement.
{"formula": "Ni(UO2)2(AsO4)2·12H2O", "space_group": "P-1", "property": "relaxed structure and formation energy", "method": {"name": "r²SCAN+U+rVV10 (U = 2.4 eV on Ni)", "program": "dft", "known_error": "On oxides and halides with a U in our tests, it missed measured formation enthalpies by 0.03 eV per atom and volumes by 2% on average."}, "notes": ["The values with spin–orbit coupling rest on a further run, with no atom moved and the spins started along c. All the others leave it out. With Pa to Cm we haven't tested the coupling's effect on the formation energy against measurement, and it can differ much between functionals and between programs.", "The hull is built from a list of measured and predicted phases of these elements, in the same method. Most of those were relaxed by a learned potential and then loosely by DFT, which in a few left the potential's cell as it was.", "The energies of the metals with a U, and of O₂, F₂ and Cl₂, each have a shift that is fitted to measured formation enthalpies.", "The formation energy leaves out zero-point energy, which matters with so much hydrogen.", "A label such as H1 counts that element's sites, in the structure's order.", "Our list of phases has no other structure of this formula, so none was compared.", "Uranium has no stable isotope, so this crystal is radioactive.", "In our tests on oxides of divalent Mn or Ni, the gap in r²SCAN with a U was mostly too narrow, by up to 1.8 eV.", "With spin–orbit coupling a gap in r²SCAN+U+rVV10 is usually too narrow, so it needn't be nearer the real one than the gap without.", "r²SCAN+U+rVV10 can choose the wrong magnetic order, or give one to a crystal that really has none."], "caution": "Some of these results are doubtful; see the notes after them.", "structure": {"cell": {"a": 7.046, "b": 7.05, "c": 11.045, "alpha": 82.41, "beta": 81.6, "gamma": 89.02}, "sites": [["Ni", "1a", 0, 0, 0], ["U", "2i", 0.2296, 0.7284, 0.5813], ["H", "2i", 0.0705, 0.7422, 0.1822], ["H", "2i", 0.0574, 0.1061, 0.7472], ["H", "2i", 0.1754, 0.4521, 0.2682], ["H", "2i", 0.1886, 0.4449, 0.1278], ["H", "2i", 0.183, 0.7415, 0.8981], ["H", "2i", 0.272, 0.1448, 0.0944], ["H", "2i", 0.2697, 0.2524, 0.9608], ["H", "2i", 0.346, 0.8717, 0.9123], ["H", "2i", 0.3831, 0.3446, 0.7535], ["H", "2i", 0.4433, 0.6198, 0.1769], ["H", "2i", 0.4342, 0.0994, 0.2619], ["H", "2i", 0.4659, 0.9187, 0.1907], ["As", "2i", 0.2563, 0.2451, 0.5025], ["O", "2i", 0.0184, 0.15, 0.827], ["O", "2i", 0.0897, 0.3267, 0.4132], ["O", "2i", 0.1832, 0.6847, 0.7468], ["O", "2i", 0.1852, 0.2075, 0.0384], ["O", "2i", 0.1751, 0.0458, 0.5962], ["O", "2i", 0.2151, 0.5271, 0.1875], ["O", "2i", 0.2226, 0.8191, 0.9568], ["O", "2i", 0.2983, 0.4095, 0.593], ["O", "2i", 0.2701, 0.7676, 0.4164], ["O", "2i", 0.4415, 0.0581, 0.1804], ["O", "2i", 0.4398, 0.303, 0.8278], ["O", "2i", 0.4563, 0.2042, 0.4057]], "relaxed_in": "r²SCAN+U+rVV10 (U = 2.4 eV on Ni)", "before_relaxation": {"source": "a calculated one from the Materials Project", "space_group": "P-1", "cell": {"a": 7.237, "b": 7.237, "c": 11.319, "alpha": 82.13, "beta": 80.29, "gamma": 88.63}, "sites": [["Ni", "1a", 0, 0, 0], ["U", "2i", 0.2283, 0.7343, 0.5823], ["H", "2i", 0.0686, 0.7437, 0.1851], ["H", "2i", 0.0721, 0.1101, 0.7492], ["H", "2i", 0.1665, 0.4581, 0.2732], ["H", "2i", 0.1825, 0.4611, 0.1339], ["H", "2i", 0.1834, 0.7548, 0.8877], ["H", "2i", 0.2529, 0.1325, 0.1119], ["H", "2i", 0.281, 0.2373, 0.9786], ["H", "2i", 0.3454, 0.8761, 0.9068], ["H", "2i", 0.3766, 0.3538, 0.7729], ["H", "2i", 0.4343, 0.631, 0.1757], ["H", "2i", 0.4436, 0.1068, 0.2671], ["H", "2i", 0.4686, 0.924, 0.2008], ["As", "2i", 0.2534, 0.2489, 0.5011], ["O", "2i", 0.0123, 0.1449, 0.8278], ["O", "2i", 0.0878, 0.3043, 0.409], ["O", "2i", 0.1809, 0.6872, 0.7474], ["O", "2i", 0.1827, 0.1961, 0.0492], ["O", "2i", 0.1921, 0.0479, 0.5991], ["O", "2i", 0.2064, 0.5379, 0.1948], ["O", "2i", 0.2205, 0.8255, 0.9489], ["O", "2i", 0.2688, 0.4208, 0.5892], ["O", "2i", 0.2722, 0.7767, 0.418], ["O", "2i", 0.4456, 0.0611, 0.1887], ["O", "2i", 0.4468, 0.2967, 0.8352], ["O", "2i", 0.4612, 0.2248, 0.4052]]}}, "values": {"formation_energy_eV_per_atom": -1.485, "energy_above_hull_meV_per_atom": 0, "band_gap_eV": 2.4, "gap_is_direct": true, "least_direct_gap_eV": 2.4, "density_g_per_cm3": 3.37, "volume_Å3_per_atom": 10.15, "magnetic_order": "ferromagnetic", "kind_of_order_is_decided_in_this_method": false, "net_moment_μB_per_formula_unit": 2.0, "formation_energy_with_spin_orbit_eV_per_atom": -1.49, "band_gap_with_spin_orbit_eV": 2.25, "dimensions_of_bonding": 2, "is_polar": false, "nearest_neighbours_Å": {"H–O": 0.97, "As–O": 1.68, "U–O": 1.79, "Ni–O": 2.05}, "neighbours": {"Ni": "6 O (4 at 2.05 and 2 at 2.10 Å) [NiO₆ octahedron, angles 85 to 95°]", "U": "6 O (2 at 1.79 to 1.80 and 4 at 2.28 to 2.30 Å, the nearest two 178° apart) [UO₆ octahedron, uneven bonds, angles 85 to 94°]", "H1, H2, H3, H5, H7, H9 and H11": "1 O at 0.97 to 0.99 Å, facing 1 O at 1.75 to 1.95 Å (O–H···O 152 to 176°)", "H4": "1 O at 0.97 Å, facing 1 O at 2.06 Å (O–H···O 160°)", "H6, H8, H10 and H12": "1 O at 0.99 Å, facing 1 O at 1.69 to 1.73 Å (O–H···O 163 to 173°)", "As": "4 O (1 at 1.68 and 3 at 1.69 Å) [AsO₄ tetrahedron]", "O1, O4 and O7": "2 H at 0.97 to 0.99 Å (102 to 110° apart) and 1 Ni at 2.05 to 2.10 Å", "O2, O5, O8 and O12": "1 As at 1.68 to 1.69 Å and 1 U at 2.28 to 2.30 Å", "O3": "1 H at 1.77 Å (bonded to another atom) and 1 U at 1.80 Å", "O6, O10 and O11": "2 H at 0.97 to 0.99 Å (105 to 107° apart)", "O9": "1 U at 1.79 Å"}, "lowest_mixture_of_other_formulas": [{"formula": "(H3O)UO2(AsO4)·3H2O", "space_group": "P2_1/c", "share_of_atoms": 0.528, "formation_energy_eV_per_atom": -1.569, "structure_is_from": "the Materials Project"}, {"formula": "Ni3(AsO4)2·8H2O", "space_group": "C2/m", "share_of_atoms": 0.233, "formation_energy_eV_per_atom": -1.22, "structure_is_by_analogy": true}, {"formula": "H2O", "space_group": "R-3", "share_of_atoms": 0.151, "formation_energy_eV_per_atom": -1.085, "structure_is_from": "the Materials Project"}, {"formula": "UO2(OH)2", "space_group": "Cmce", "share_of_atoms": 0.088, "formation_energy_eV_per_atom": -2.347, "structure_is_from": "the Materials Project"}], "energy_above_that_mixture_meV_per_atom": -2}, "measured": ["Measured: volume 10.63 Å³/atom (diffraction)."], "notes_on_the_results": {"notes": ["DFT reaches this structure both by itself and after a learned potential has taken the relaxation's first steps. No distortion of lower symmetry was looked for, except any that an order of spins or orbitals brings, so the crystal may be unstable against one.", "Through its 6 O, Ni shares no corner. Through its 6 O, U shares corners with 4 As. Through its 4 O, As shares corners with 4 U.", "The strongest bonds, judged by their lengths, form layers and separate NiO₆H₁₂ and H₂O groups, and the shortest contact between those is H–O at 1.69 Å. Between atoms other than H it is O–O at 2.67 Å.", "The formation energy is relative to Ni's fitted energy, α-U, H₂ molecules, grey As and O₂'s fitted energy.", "The relaxed crystal is itself among the listed phases, one from the Materials Project, and the Materials Project or the COD lists a sample in its space group.", "The magnetic order is undecided, since the lowest states are too close to rank with confidence. The spins lie 7.0 Å or more apart and hardly couple, so they would be paramagnetic at all but the lowest temperatures.", "Occupations of the d shells' natural orbitals, out of 1 for each spin, with U = 2.4 eV on Ni: Ni, majority 1.00 × 5 and minority 1.00 × 3, 0.13, 0.11.", "The band gap is direct, at the zone-boundary point k = (0, 0, 0.5). Both edges of the gap belong to the majority spin. The conduction bands are as low at Γ, to within 0.01 eV. Here k is in the reciprocal axes of the conventional cell."]}, "run_times": {"relaxation_and_ground_state": ["The learned potential PET-OMat, first guess at the structure, which DFT may not use (53 atoms): 17 s on 4 vCPUs (Intel Xeon).", "r²SCAN+U+rVV10 single point, 17 runs: from 31 s (53 atoms, 24 k-points, spin-polarised, light settings) to 83 s (106 atoms, 12 k-points, spin-polarised, light settings) on 16 vCPUs, summing to 16 min.", "r²SCAN+U+rVV10 relaxation, 4 runs (spin-polarised): from 3.7 min (53 atoms, 90 k-points, 2 steps) to 14 min (106 atoms, 45 k-points, 2 steps) on 16 vCPUs (AMD EPYC), summing to 33 min.", "r²SCAN+U+rVV10 single point with band energies, 3 runs (53 atoms, spin-polarised): from 54 s (18 k-points, bands at 14 k-points) to 3.2 min (90 k-points, bands at 105 k-points) on 16 vCPUs (AMD EPYC), summing to 6.4 min.", "r²SCAN+U+rVV10+SOC single point with band energies (53 atoms, 18 k-points, bands at 14 k-points): 6.3 min on 16 vCPUs (AMD EPYC).", "r²SCAN+U+rVV10+SOC single point with band energies (53 atoms, 18 k-points, with a search for the band edges over many further k-points): 36 min on 32 vCPUs (AMD EPYC).", "Together these used 36 vCPU-hours."]}}